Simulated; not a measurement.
{"film": "silicon-rich hydrogenated amorphous silicon nitride (SiN:H) with 13% H", "guest": "K", "method": "Plane-wave PAW DFT in our DFT code, at Γ, in fixed periodic cells with one added atom of the guest. Many starts were proposed by a learned potential, and r²SCAN found every structure here, with a cutoff of 330 eV, coarse grids and a held total spin. Energies are single points at those structures, with a free spin and the program's search for lower electronic states, in r²SCAN, r²SCAN+rVV10 and PBEsol at 570 eV, and in HSE06 and DD-PBE0 at 510 eV. (The cutoffs are smooth, and the program's warnings quote their upper ends, 10% higher.) Another method may prefer another site, spin or path than r²SCAN's. DD-PBE0 is PBE0 with 1/ε∞ of exact exchange, here 0.25. A full shell with a wide gap was tested for a magnetic state only in r²SCAN. There is no spin–orbit coupling, and no thermal or zero-point term. A cell's highest filled and lowest empty Kohn–Sham levels are given where they lie at the guest, shifted for its images, which can put them outside the gap.", "cells": "The film is modelled by 5 periodic cells, with no surface, which were chosen from 12 for a low energy and a wide gap. Each was built from chosen groups, with no dangling bond, by Wooten, Winer and Weaire's bond switching on our own rough springs, at a chosen 2.6 g/cm³, so its chemistry is assumed, and a deposited film has more defects. The learned potential PET-MAD-S 1.6 then relaxed each, with or without a brief anneal, and kept whichever of 50 or more local disturbances lowered it, and r²SCAN+rVV10 relaxed it to zero stress. This record uses 2 of them.", "check_against_measurements": "We found no measured energy of solution or charge level to check these against. Ten ions' bonds in silica, two silicate glasses and As₂Se₃ were a mean of 3.7% from those in X-ray absorption, and mostly too long, which missed our mark of 3%. The measured ions have compensating charges nearby, which these lack, and six are in a glass of another composition.", "known_errors": "Cells scatter by a median 0.14 eV, and in 10 trials another seed's first search moved the stablest energy by a mean of 0.15 eV (each about 6% of a typical one), and at worst by 0.65 eV. In cells four times as large, 9 energies at charge +1 moved by a mean of 0.02 eV (about 1%), 16 at +2 by 0.10 eV (2%), and 10 at higher charges by 0.25 eV (5%), and at worst by 0.53 eV. About a tenth of charged sites have a potential that is centred away from the guest, and can be further off. VASP's r²SCAN, at the same structures, differed from 21 energies of solution by a mean of 0.04 eV (1.5%). A search twice as hard found a site over 0.1 eV lower for 16 of 81 charges, and ended that much higher for 3. Real films have rarer and deeper sites, and other defects, than a few small cells do, and their density may differ.", "film_alone": {"atoms_in_a_cell": {"Si": 52, "N": 56, "H": 16}, "density_g_per_cm3": 2.63, "r²SCAN_permittivity_at_Γ_as_a_median_of_three_cells": {"static": 7.06, "optical": 4.07}, "gap_at_Γ_eV": {"r²SCAN": 2.62, "r²SCAN+rVV10": 2.59, "PBEsol": 2.21, "HSE06": 3.29, "DD-PBE0": 4.03}, "flaws_summed_over_these_cells": {"Si with 3 bonds": 2}}, "definitions": "An energy of solution is that of moving one atom from its own crystal (bcc K, relaxed in each semilocal method on a dense mesh), or from the vacuum, to the lowest site found in a cell. Any electrons go to or from the middle of that method's gap. A real contact sets another Fermi level, and each eV higher adds the charge × 1 eV, so a negative energy needn't mean that the metal dissolves. A charge is the whole cell's, and needn't be the guest's oxidation state. Its images are corrected by Kumagai and Oba's scheme. Charges from 0 to +1 were tried. A learned potential relaxed over 100 starts in a cell, in its voids and its bonds, and at each charge r²SCAN relaxed the lowest few and some others. The guest replaces no atom, so a slow reaction with the film could end lower. A charge has values only if r²SCAN leaves no loose electron, hole or spin in the film in at least half of the cells, though the film's own bonds may take up or give a pair of electrons. A level under 0 or over the gap lies in a band. Two of the film's atoms count as bonded up to 0.33 Å over their covalent radii's sum, unless both are Si, Ge, B or P and they share two or more N, O or C neighbours. A bond is listed as broken or made only if their distance also changes by over 0.5 Å, and a metal's contacts with metals, Si or Ge aren't listed.", "stablest_charge_at_mid-gap": {"r²SCAN": "+1", "r²SCAN+rVV10": "+1", "PBEsol": "+1", "HSE06": "+1", "DD-PBE0": "+1"}, "its_mean_energy_of_solution_eV": {"from_its_crystal": {"r²SCAN": -1.34, "r²SCAN+rVV10": -1.57, "PBEsol": -1.28}, "from_the_free_atom": {"r²SCAN": -2.19, "r²SCAN+rVV10": -2.48, "PBEsol": -2.21, "HSE06": -2.01, "DD-PBE0": -2.02}}, "references'_moments_μB": {"the_free_atom": 1.0}, "methods_agree_on": {"the_sign_from_its_crystal": true, "the_sign_from_the_free_atom": true}, "by_charge": {"+1": {"mean_from_its_crystal_eV": {"r²SCAN": -1.34, "r²SCAN+rVV10": -1.57, "PBEsol": -1.28}, "mean_from_the_free_atom_eV": {"r²SCAN": -2.19, "r²SCAN+rVV10": -2.48, "PBEsol": -2.21, "HSE06": -2.01, "DD-PBE0": -2.02}, "r²SCAN_lowest_sites": {"cell 1": {"from_its_crystal_eV": -1.45, "charge_correction_in_that_eV": 0.29, "film's_bonds_changed": "none", "neighbours_Å": "H 2.40, H 2.67, H 2.75, N 2.90, N 2.91, N 2.99, N 3.22", "cell's_moment_μB": 0, "atoms_within_3.6_Å_of_the_guest_xyz": "H 0.46 0.87 -2.19; H -1.16 2.31 0.69; H -0.79 1.02 2.43; N 2.44 0.96 1.23; N -1.94 -1.93 -0.99; N 0.33 -2.97 0.03; N 0.28 -1.91 -2.58; N 2.54 -1.76 1.52; Si -1.43 -1.71 -2.63; Si -1.37 -3.22 0.08; N -1.81 -0.05 -3.01; Si -0.39 0.86 -3.39; Si 2.44 -0.32 2.54; N 0.64 3.26 -1.29"}, "cell 2": {"from_its_crystal_eV": -1.24, "charge_correction_in_that_eV": 0.27, "film's_bonds_changed": "none", "neighbours_Å": "H 2.48, H 2.68, H 2.70, H 2.80, H 2.84, N 2.89, Si 3.73", "cell's_moment_μB": 0, "atoms_within_3.6_Å_of_the_guest_xyz": "H 2.36 -0.13 -0.73; H -0.77 0.88 2.41; H 1.23 -1.93 1.44; H -1.19 -1.98 1.58; H -0.88 2.22 -1.54; N -1.73 -1.61 -1.66; N 0.16 0.85 2.83; H 1.95 2.28 0.56; N 1.11 2.68 0.97; N 0.01 2.70 -1.48; N 0.30 -0.80 -3.41; Si 2.89 -0.45 -2.08"}}}}, "charges_with_no_value": {"0": "In r²SCAN an electron lies in the film, away from the guest, in most or all of the cells."}, "run_times": ["the guest's starting places, by geometry alone, 2 runs: 26 to 32 s each on 4 vCPUs (Intel Xeon).", "relaxations with a learned potential, and not DFT, 8 runs (125 atoms): 5 to 34 s each on one shared H100.", "relaxations at each charge, in r²SCAN at the searches' cutoff, in our DFT code, 2 runs (125 atoms): 459 to 552 s each on 8 vCPUs (AMD EPYC).", "single points in r²SCAN, then r²SCAN+rVV10, then PBEsol, with the search for lower states, in our DFT code, 4 runs (124 to 125 atoms): 68 to 151 s each on 8 vCPUs (AMD EPYC, Intel Xeon).", "single points in HSE06, then DD-PBE0, with the search for lower states, in our DFT code, 2 runs (124 atoms): 13 to 14 s each on one H200.", "single points in HSE06, then DD-PBE0, with the search for lower states, in our DFT code (125 atoms): 14 s on one H100.", "relaxations of the film with the guest taken out, in r²SCAN at the searches' cutoff, in our DFT code, 2 runs (124 atoms): 73 to 85 s each on 4 vCPUs (Intel Xeon).", "single points in HSE06, then DD-PBE0, with the search for lower states, in our DFT code (125 atoms): 195 s on 16 vCPUs (Intel Xeon).", "the free atom in r²SCAN, in our DFT code (1 atoms): 40 s on 8 vCPUs (AMD EPYC).", "the free atom in r²SCAN+rVV10, in our DFT code (1 atoms): 37 s on 8 vCPUs (AMD EPYC).", "the free atom in PBEsol, in our DFT code (1 atoms): 19 s on 8 vCPUs (AMD EPYC).", "the free atom in HSE06, in our DFT code (1 atoms): 25 s on 8 vCPUs (AMD EPYC).", "the free atom in DD-PBE0, in our DFT code (1 atoms): 36 s on 8 vCPUs (AMD EPYC).", "the guest's own crystal, relaxed in r²SCAN, in our DFT code (1 atoms): 12 s on 8 vCPUs (AMD EPYC).", "the guest's own crystal, relaxed in r²SCAN+rVV10, in our DFT code (1 atoms): 15 s on 8 vCPUs (AMD EPYC).", "the guest's own crystal, relaxed in PBEsol, in our DFT code (1 atoms): 11 s on 8 vCPUs (AMD EPYC)."]}